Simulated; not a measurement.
{"formula": "ZnCoF5", "space_group": "C2/c", "property": "Bader charges", "method": {"name": "r²SCAN+U (U = 2.3 eV on Co), with Bader's analysis of the density", "program": "our DFT code", "known_error": "In our tests on over 100 crystals, our DFT code's and VASP's mean charges of an element differed by 0.01 e in the median, and by about 0.3 e at most, in perchlorates, where our DFT code's match a calculation with all the electrons."}, "notes": ["A Bader charge is not an oxidation state: in a salt it's usually smaller, and in an alloy it also counts how the atoms share the space.", "Our own script averages the atoms' charges, and gives any maximum of the density on a bond between two like atoms of a non-metal or metalloid to those atoms.", "The remaining notes are on the crystal's structure and ground state.", "In our tests on five chlorides and bromides, the gap in r²SCAN with a U was up to 1.5 eV too narrow. We have tested no fluoride, whose gap may be several eV too narrow.", "r²SCAN+U can choose the wrong magnetic order, or give one to a crystal that really has none."], "structure": {"cell": {"a": 8.427, "b": 6.114, "c": 7.343, "beta": 116.22}, "sites": [["Zn", "4e", 0, 0.4689, 0.25], ["Co", "4a", 0, 0, 0], ["F", "4e", 0, 0.1224, 0.25], ["F", "8f", 0.0297, 0.3057, 0.9587], ["F", "8f", 0.2399, 0.0445, 0.6351]], "relaxed_in": "r²SCAN+U (U = 2.3 eV on Co)", "starting_structure": "a calculated one from the Materials Project"}, "values": {"mean_charges_e": {"Zn": 1.57, "Co": 2.01, "F": -0.72}, "mean_basin_volumes_Å3": {"Zn": 8.7, "Co": 7.3, "F": 13.8}}, "ground_state": {"method": "r²SCAN+U", "program": "our DFT code", "energy_above_hull_meV_per_atom": 33, "magnetic_order": "antiferromagnetic"}, "run_times": {"this_property": ["Our DFT code, r²SCAN+U single point with Bader charges (28 atoms, 120 k-points, spin-polarised): 68 s on 16 vCPUs (AMD EPYC)."]}}